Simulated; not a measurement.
{"formula": "CoFeF5", "space_group": "Immm", "property": "relaxed structure and formation energy", "method": {"name": "r²SCAN+U (U = 2.3 eV on Co and 2.5 eV on Fe)", "program": "dft", "known_error": "On oxides and halides with a U in our tests, it missed measured formation enthalpies by 0.03 eV per atom and volumes by 1% on average. Its competing phases and elements may have used any of our builds. Put on one zero, their energies agreed within 0.13 meV per atom in nine of ten, but about one magnetic run in fifty ended in another state."}, "notes": ["A learned potential took the relaxation's first steps, and DFT finished it. No distortion of lower symmetry was looked for, except any that an order of spins or orbitals brings, so the crystal may be unstable against one.", "The hull is built from a list of measured and predicted phases of these elements, in the same method. Most of those were relaxed by a learned potential and then loosely by DFT, which in a few left the potential's cell as it was.", "The energies of the metals with a U, and of O₂, F₂ and Cl₂, each have a shift that is fitted to measured formation enthalpies.", "In our tests on fluorides of Cr and Co, the method favoured the metal's higher valence by about 0.2 eV per metal atom, which bears on the energy above the hull.", "A label such as F1 counts that element's sites, in the structure's order.", "The formation energy is relative to Co's fitted energy, Fe's fitted energy and F₂'s fitted energy.", "Our list of phases has no other structure of this formula, so none was compared.", "Its gap is called direct or indirect in the zone of the magnetic cell, which is twice as large as the crystal's primitive cell and folds its bands.", "In our tests on five chlorides and bromides, the gap in r²SCAN with a U was up to 1.5 eV too narrow. We have tested no fluoride, whose gap may be several eV too narrow.", "r²SCAN+U can choose the wrong magnetic order, or give one to a crystal that really has none."], "caution": "Some of these results are doubtful; see the notes after them.", "structure": {"cell": {"a": 3.742, "b": 6.35, "c": 7.683}, "sites": [["Co", "2a", 0, 0, 0], ["Fe", "2c", 0.5, 0.5, 0], ["F", "2d", 0.5, 0, 0.5], ["F", "4h", 0, 0.3074, 0.5], ["F", "4i", 0, 0, 0.2495]], "relaxed_in": "r²SCAN+U (U = 2.3 eV on Co and 2.5 eV on Fe)", "before_relaxation": {"source": "a calculated one from the Alexandria database", "space_group": "Immm", "cell": {"a": 3.79, "b": 6.448, "c": 7.755}, "sites": [["Co", "2a", 0, 0, 0], ["Fe", "2c", 0.5, 0.5, 0], ["F", "2d", 0.5, 0, 0.5], ["F", "4h", 0, 0.3059, 0.5], ["F", "4i", 0, 0, 0.2491]]}}, "values": {"formation_energy_eV_per_atom": -2.445, "energy_above_hull_meV_per_atom": 76, "band_gap_eV": 2.66, "gap_is_direct": false, "least_direct_gap_eV": 2.67, "density_g_per_cm3": 3.82, "volume_Å3_per_atom": 13.04, "magnetic_order": "antiferromagnetic", "kind_of_order_is_decided_in_this_method": true, "net_moment_μB_per_formula_unit": 0.0, "dimensions_of_bonding": 3, "is_polar": false, "nearest_neighbours_Å": {"Fe–F": 1.87, "Co–F": 1.92}, "neighbours": {"Co": "6 F (2 at 1.92 and 4 at 2.24 Å, the nearest two 180° apart)", "Fe": "6 F (2 at 1.87, 2 at 1.92 and 2 at 1.95 Å) [FeF₆ octahedron]", "F1": "2 Fe at 1.87 Å (180° apart)", "F2": "1 Fe at 1.95 Å and 2 Co at 2.24 Å", "F3": "1 Co at 1.92 Å and 1 Fe at 1.92 Å (Co–F–Fe 180°)"}, "shortest_distances_of_other_pairs_Å": {"Co–Fe": 3.69, "Co–Co": 3.74, "Fe–Fe": 3.74}, "lowest_mixture_of_other_formulas": [{"formula": "FeF3", "space_group": "R-3c", "share_of_atoms": 0.571, "formation_energy_eV_per_atom": -2.638, "structure_is_from": "the Materials Project"}, {"formula": "CoF2", "space_group": "P4_2/mnm", "share_of_atoms": 0.429, "formation_energy_eV_per_atom": -2.363, "structure_is_from": "the Materials Project"}], "energy_above_that_mixture_meV_per_atom": 76}, "notes_on_the_results": {"notes": ["Through its 6 F, Co shares edges with 2 Co, and corners with 6 Fe. Through its 6 F, Fe shares corners with 6 Co and 2 Fe (Fe–F–Fe 180°).", "In its magnetic order, a distortion strains the crystal by up to 1.5% and shifts atoms by up to 0.06 Å, which is averaged out in the structure that is given. Before that averaging, Co has 6 F (2 at 1.92, 2 at 2.15 and 2 at 2.32 Å).", "Occupations of the d shells' natural orbitals, out of 1 for each spin, with U = 2.3 eV on Co and 2.5 eV on Fe: Co, majority 1.00 × 4, 0.98 and minority 1.00, 0.99, 0.10, 0.05, 0.04; Fe, majority 0.99 × 5 and minority 0.20 × 2, 0.09, 0.08, 0.07.", "The electrons with a U may settle in several states, and this is the lowest that a search found in this cell."]}, "run_times": {"relaxation_and_ground_state": ["The learned potential PET-OMat, first guess at the structure, which DFT may not use (7 atoms): 7 s on 4 vCPUs (AMD EPYC).", "r²SCAN+U single point, 20 runs (spin-polarised): from 7 s (7 atoms, 96 k-points) to 28 s (28 atoms, 36 k-points, light settings) on 4 vCPUs (AMD EPYC), summing to 4.1 min.", "r²SCAN+U single point (14 atoms, 243 k-points, spin-polarised): 16 s on 16 vCPUs (AMD EPYC).", "r²SCAN+U search for the lowest filling of the orbitals, 3 runs (spin-polarised, light settings): from 12 s (14 atoms, 18 k-points) to 1.7 min (7 atoms, 32 k-points) on 4 vCPUs (AMD EPYC), summing to 2.6 min.", "r²SCAN+U relaxation, 2 runs (7 atoms, 96 k-points, spin-polarised): 13 s (5 steps) and 32 s (8 steps) on 4 vCPUs (AMD EPYC).", "r²SCAN+U relaxation (14 atoms, 45 k-points, spin-polarised, 7 steps): 14 s on 16 vCPUs (AMD EPYC).", "r²SCAN+U single point (7 atoms, 96 k-points, light settings): 8 s on 4 vCPUs (AMD EPYC).", "r²SCAN+U single point with band energies, 2 runs (14 atoms, 243 k-points, spin-polarised): 12 s (bands at 38 k-points) and 20 s (bands at 90 k-points) on 16 vCPUs (AMD EPYC).", "Together these used 48 vCPU-minutes."]}}